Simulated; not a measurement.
{"formula": "Ta2Ru3", "space_group": "I4/mmm", "property": "plasma frequency and Fermi velocity", "method": {"name": "r²SCAN", "program": "The DFT code and BoltzTraP2 26.3.1", "known_error": "In our tests on 28 metals, its plasma frequencies missed the measured ones by 13% in the median and were mostly too high, most of all in the magnets Fe and FeSn, at 1.7 and 2.6 times the measured."}, "notes": ["BoltzTraP2 interpolated the bands from 641 irreducible k-points. The sums over the Fermi surface are at 300 K, without spin–orbit coupling. The plasma frequency is Drude's, unscreened. All electrons are taken to have one mean free path λ, which isn't calculated. Correlations that make electrons heavier are left out.", "These are the figures of the magnetic order that is given, and can change much with that order."], "caution": "The crystal's structure or ground state is in some doubt; see the notes after the results.", "structure": {"cell": {"a": 3.165, "c": 15.589}, "sites": [["Ta", "4e", 0, 0, 0.3941], ["Ru", "2a", 0, 0, 0], ["Ru", "4e", 0, 0, 0.1893]], "relaxed_in": "r²SCAN", "starting_structure": "a calculated one, made by putting other elements into a structure from the Materials Project or the Crystallography Open Database and relaxing it with the learned potential PET-OMat"}, "values": {"plasma_frequency_eV": 2.88, "rms_fermi_velocity_1e5_m_per_s": 3.03, "resistivity_times_mean_free_path_1e-16_ohm_m2": 20.8, "lowest_plasma_frequency_eV": 2.07, "highest_plasma_frequency_eV": 3.2, "resistivity_times_mean_free_path_along_best_axis_1e-16_ohm_m2": 16.9, "resistivity_times_mean_free_path_along_worst_axis_1e-16_ohm_m2": 38.0, "spin_polarisation_of_current_percent": -6}, "ground_state": {"method": "r²SCAN", "program": "dft", "energy_above_hull_meV_per_atom": 103, "magnetic_order": "ferromagnetic", "kind_of_order_is_decided_in_this_method": false}, "notes_on_the_results": {"notes": ["The plasma frequency is 3.20 eV in the ab plane and 2.07 along c, with a root mean square of 2.88.", "The resistivity times λ is 16.9 × 10⁻¹⁶ Ω m² in the ab plane and 38.0 along c, with a harmonic mean of 20.8.", "The mean plasma frequency is 1.98 eV for the majority spin and 2.09 eV for the minority spin, which add in squares. In these sums the two spins have 0.40 and 0.14 states per eV and atom, with root-mean-square velocities of 2.43 and 4.28 × 10⁵ m/s. With one relaxation time, the current's spin polarisation is 6%, in favour of the minority spin.", "The remaining notes are on the crystal's structure and ground state.", "The magnetic order is undecided, since the lowest states are too close to rank with confidence. DFT often gives a metal weak moments that the real one lacks, so this one's may not be real."]}, "run_times": {"this_property": ["r²SCAN single point with band energies (5 atoms, 1,152 k-points, bands at 108 k-points, spin-polarised): 17 s on 4 vCPUs (AMD EPYC).", "r²SCAN single point with band energies, 4 runs (5 atoms, 1,152 k-points, spin-polarised): from 10 s (bands at 320 k-points) to 16 s (bands at 641 k-points) on 16 vCPUs (AMD EPYC), summing to 51 s.", "BoltzTraP2, band interpolation and Boltzmann transport, 3 runs (5 atoms): from 10 s (13 bands, 108 irreducible k-points) to 13 s (14 bands, 641 irreducible k-points) on 4 vCPUs (Intel Xeon), summing to 33 s.", "Together these used 17 vCPU-minutes."]}}